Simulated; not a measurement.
{"formula": "LaAuS2", "space_group": "Pc", "property": "band gap", "method": {"name": "HSE06, without phonons or spin–orbit coupling, but for the values that name the coupling", "program": "dft", "known_error": "In our tests on 150 semiconductors to which it gave 1 to 4 eV, HSE06 missed the measured gap by 0.3 eV on average, and was up to about 1 eV too narrow in ionic ones."}, "notes": ["The change that spin–orbit coupling makes to the gap is from HSE06 made self-consistent with it.", "In our tests on 16 gaps under 4 eV, HSE06 with the coupling was 0.2 eV narrower than measured on average, and it can be 1 eV narrower in an ionic crystal.", "Coordinates of k are in the reciprocal axes of the conventional cell."], "caution": "The crystal's structure or ground state is in some doubt; see the notes after the results.", "values": {"band_gap_eV": 2.57, "gap_type": "indirect", "valence_top_at": "zone-boundary point k = (0.5, 0.5, −1)", "conduction_bottom_at": "Γ", "least_direct_gap_eV": 2.8, "least_direct_gap_at": "Γ", "band_gap_with_spin_orbit_eV": 2.46, "least_direct_gap_with_spin_orbit_eV": 2.64}, "structure": {"cell": {"a": 4.464, "b": 9.034, "c": 7.159, "beta": 129.67}, "sites": [["La", "2a", 0, 0.1423, 0], ["Au", "2a", 0.4356, 0.5, 0.1821], ["S", "2a", 0.4194, 0.3422, 0.9258], ["S", "2a", 0.4989, 0.0644, 0.4993]], "relaxed_in": "r²SCAN+rVV10", "starting_structure": "a calculated one from the Alexandria database"}, "ground_state": {"method": "r²SCAN+rVV10", "program": "dft", "energy_above_hull_meV_per_atom": 118, "band_gap_eV": 1.94, "band_gap_with_spin_orbit_eV": 1.83, "magnetic_order": "none"}, "notes_on_the_results": {"notes": ["The remaining notes are on the crystal's structure and ground state.", "Another structure of this formula, one from Alexandria in space group Pnnm, lies 60 meV per atom below the crystal."]}, "run_times": {"this_property": ["HSE06 single point with band energies, 2 runs (8 atoms): 13 s (18 k-points, bands at 1 k-point) and 36 s (40 k-points, bands at 6 k-points) on 16 vCPUs (Intel Xeon).", "HSE06+SOC single point with band energies (8 atoms, 18 k-points, bands at 1 k-point): 73 s on 16 vCPUs (Intel Xeon).", "Together these used 33 vCPU-minutes."]}}